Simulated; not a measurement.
{"formula": "Sr2SnSe5", "space_group": "P2_12_12", "property": "band gap", "method": {"name": "HSE06, without phonons or spin–orbit coupling, but for the values that name the coupling", "program": "dft", "known_error": "In our tests on 150 semiconductors to which it gave 1 to 4 eV, HSE06 missed the measured gap by 0.3 eV on average, and was up to about 1 eV too narrow in ionic ones."}, "notes": ["The change that spin–orbit coupling makes to the gap is from HSE06 made self-consistent with it.", "Coordinates of k are in the reciprocal axes of the conventional cell."], "values": {"band_gap_eV": 1.75, "gap_type": "indirect", "valence_top_at": "zone-boundary point k = (0, 0, 0.5)", "conduction_bottom_at": "Γ", "least_direct_gap_eV": 1.8, "least_direct_gap_at": "Γ", "band_gap_with_spin_orbit_eV": 1.71, "least_direct_gap_with_spin_orbit_eV": 1.78}, "structure": {"cell": {"a": 12.113, "b": 16.569, "c": 8.609}, "sites": [["Sr", "4c", 0.1154, 0.1786, 0.2555], ["Sr", "4c", 0.1185, 0.1793, 0.758], ["Sr", "4c", 0.2461, 0.4305, 0.2426], ["Sr", "4c", 0.2484, 0.4292, 0.74], ["Sn", "4c", 0.0529, 0.6051, 0.5068], ["Sn", "4c", 0.09, 0.672, 0.9859], ["Se", "2a", 0, 0, 0.3462], ["Se", "2a", 0, 0, 0.8393], ["Se", "2b", 0, 0.5, 0.2789], ["Se", "2b", 0, 0.5, 0.727], ["Se", "4c", 0.0574, 0.8904, 0.5117], ["Se", "4c", 0.061, 0.8917, 0.0104], ["Se", "4c", 0.1208, 0.3255, 0.9954], ["Se", "4c", 0.1314, 0.3186, 0.4949], ["Se", "4c", 0.1267, 0.736, 0.7183], ["Se", "4c", 0.1317, 0.7488, 0.2328], ["Se", "4c", 0.2418, 0.0726, 0.5133], ["Se", "4c", 0.2462, 0.5697, 0.9875]], "relaxed_in": "r²SCAN+rVV10", "starting_structure": "a measured one from the Crystallography Open Database"}, "ground_state": {"method": "r²SCAN+rVV10", "program": "dft", "energy_above_hull_meV_per_atom": 0, "band_gap_eV": 1.29, "band_gap_with_spin_orbit_eV": 1.26, "magnetic_order": "none"}, "run_times": {"this_property": ["HSE06 single point with band energies (64 atoms, 4 k-points, bands at 2 k-points): 3.8 min on 32 vCPUs (AMD EPYC).", "HSE06 single point (64 atoms, 4 k-points): 2.6 min on 32 vCPUs (Intel Xeon).", "HSE06+SOC single point (64 atoms, 4 k-points): 26 min on 32 vCPUs (Intel Xeon).", "Together these used 17 vCPU-hours."]}}